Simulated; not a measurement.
{"formula": "ZrGe2", "space_group": "Cmcm", "property": "Raman spectrum", "method": {"name": "harmonic modes at Γ, from force constants by perturbation theory in r²SCAN", "program": "The DFT code, with our own scripts for the modes and their symmetries", "known_error": "In our tests on 8 metals, half of 23 measured Raman lines were met within 2.1%, but three were 13 to 15% off."}, "notes": ["The lines' areas aren't calculated.", "The k-points can move a metal's low modes far: in our tests a denser mesh raised one by half in one metal, and made a large imaginary one real in another."], "caution": "Some of these results are doubtful; see the notes after them.", "structure": {"cell": {"a": 3.815, "b": 15.235, "c": 3.77}, "sites": [["Zr", "4c", 0, 0.1062, 0.25], ["Ge", "4c", 0, 0.4425, 0.25], ["Ge", "4c", 0, 0.7496, 0.25]], "relaxed_in": "r²SCAN", "starting_structure": "a measured one from the Crystallography Open Database"}, "values": {"lines_allowed_by_symmetry": 9, "strongest_line_cm-1": null, "strongest_line_percent_of_area": null, "strongest_line_efficiency_1e-9_per_cm_per_sr": null, "total_efficiency_1e-9_per_cm_per_sr": null, "lines": [{"frequency_cm-1": 100, "symmetry": "B1g", "kinetic_energy_and_motion": "Ge 55%, Zr 45%"}, {"frequency_cm-1": 110, "symmetry": "B3g", "kinetic_energy_and_motion": "Zr 74%, Ge 26%"}, {"frequency_cm-1": 166, "symmetry": "Ag", "kinetic_energy_and_motion": "Ge 99%"}, {"frequency_cm-1": 168, "symmetry": "B1g", "kinetic_energy_and_motion": "Ge 100%; stretches Ge–Ge"}, {"frequency_cm-1": 173, "symmetry": "B3g", "kinetic_energy_and_motion": "Ge 99%; stretches Ge–Ge"}, {"frequency_cm-1": 180, "symmetry": "Ag", "kinetic_energy_and_motion": "Zr 69%, Ge 31%"}, {"frequency_cm-1": 190, "symmetry": "Ag", "kinetic_energy_and_motion": "Ge 70%, Zr 30%; stretches Ge–Ge"}, {"frequency_cm-1": 225, "symmetry": "B1g", "kinetic_energy_and_motion": "Zr 54%, Ge 46%"}, {"frequency_cm-1": 253, "symmetry": "B3g", "kinetic_energy_and_motion": "Ge 75%, Zr 25%; stretches Ge–Ge"}], "optical_modes_by_where_symmetry_allows_them": {"Raman": "3Ag + 3B1g + 3B3g", "infrared": "2B1u + 2B2u + 2B3u"}}, "ground_state": {"method": "r²SCAN", "program": "dft", "energy_above_hull_meV_per_atom": 0, "magnetic_order": "none"}, "notes_on_the_results": {"notes": ["In r²SCAN the crystal has no gap, so any laser would be in resonance.", "A separate calculation of its harmonic spectrum, by frozen waves, found no imaginary mode at its own wavevectors."]}, "run_times": {"this_property": ["r²SCAN DFPT Γ-point phonons with their ground state (6 atoms, 800 k-points): 4.9 min on 16 vCPUs (AMD EPYC)."]}}